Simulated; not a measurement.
{"step": "COOH* → CO* + OH*", "face": "ε-TaN(10-11)", "about": "Part of a network of reactions for the thermal atomic layer deposition of TaN on itself. The slab was cut from the crystal at rev-vdW-DF2's lattice (a = 5.210, c = 2.913 Å), and is 9.2 Å thick, with its lowest 58% of atoms held and N outermost. In rev-vdW-DF2 it had the lowest surface energy of 12 endings with the film's own formula, of 4 low-index faces that aren't polar, each in its smallest cell. In rev-vdW-DF2's tests of this slab with Cl, CO and an adatom, a finer k-mesh than the energies' moved an energy of adsorption by up to 0.02 eV (0.7%), a wider cell (where the site was the same) by 0.006 eV (0.3%), and more held layers by 0.03 eV (1.1%), where the percentages are of those energies' mean size. Vibrations are taken on a rigid slab, so by the reduced mass the stretch of a bond to one of its N, other than H's, can be a quarter or more too low. The film is taken to be this form of the crystal, though it may grow in another, or be amorphous.", "method": "Plane-wave PAW DFT in our DFT code. rev-vdW-DF2 made the structures and vibrations, from starts that learned potentials proposed, and r²SCAN+rVV10, optB88-vdW and RPBE are single points on those structures. optB88-vdW is close kin to rev-vdW-DF2, so their agreement shows little, and RPBE has no dispersion, so it binds large fragments too weakly. A star marks what is adsorbed. Each fragment is alone in its cell on a clean face, where a film that grows is crowded and rough. Energies are electronic, with no zero-point energy unless they say so. The slab is Ta48N48, with its lowest 56 atoms held, in a cell of 1.12 nm² by 25 Å, with a dipole correction. Its k-mesh is 2×2 shifted for structures and 3×3 shifted for energies, which are extrapolated from a Gaussian smearing of 0.2 eV. Each energy had a search for lower electronic states. rev-vdW-DF2's also tested for a magnet, and the other methods have spin only where it found one. Wavenumbers are with the slab held still, so by the reduced mass the stretch of a bond to one of its atoms is too low, by up to about half where that atom is much the lighter. Reactants and products are each at their lowest found, and apart, from runs that aren't among those timed here. Atoms count as bonded within 1.22 times the sum of their covalent radii plus 0.1 Å, and hollows of different stacking aren't told apart.", "search": "The learned potential PET-MAD began 18 scans and 40 guesses with the bonds half made, and refined the lowest, which it also tried at 24 other places. Another learned potential climbed from 32 copies of the lowest tops. DFT tried 2 of the lowest paths, and a lower one may exist. Moves between sites and conformers are taken to be faster than the step. One calculator jumped between all these structures, which is the likely cause of any warning on its trajectory's energy.", "known_errors": ["Against 15 barriers of small molecules on Ru, Rh, Ir and NiAl, derived from measurements (three are those of functionals that match molecular beams, one of them RPBE), the mean absolute error was 0.41 eV (46% of the mean size) in rev-vdW-DF2, 0.50 (55%) in r²SCAN+rVV10, 0.35 (39%) in optB88-vdW and 0.16 (18%) in RPBE. On average rev-vdW-DF2 put the 7 from the gas 0.56 eV (77%) too low, the 5 splittings on the surface 0.29 eV (31%) too low and the 3 recombinations 0.28 eV (22%) too high. In rev-vdW-DF2, 29 differences between them of over 0.2 eV (0.87 on average) were 58% off, and 86% had the right sign. So rev-vdW-DF2 missed our pass mark (0.2 eV and 25%, with differences under 50% off and 85% right in sign). RPBE met it. Trends between faces are barely tested. No measured case had a halogen, a precursor or a large ligand, or was on Mo or a silicide.", "A random 162 steps were searched again on PET-MAD alone, about three times as hard and from another seed. In rev-vdW-DF2 its top was over 0.1 eV lower (about 14% of a typical barrier) in 24, and that much higher in 11. Only 10 of the lower ones were converged saddles that lead to the products, and those were at most 0.5 eV lower.", "As a test of the program alone, VASP made r²SCAN+rVV10 single points on the same structures for 1099 steps of smaller fragments without spin. Its barriers differed from our DFT code's by a mean 0.004 eV (0.6% of their mean size), and by at most 0.03."], "outcome": "The top is a saddle that was converged on DFT's forces, with a negative curvature along its mode. DFT relaxations from its two sides gave the structures before and after it. Those could stop at 0.05 eV/Å, so either may be a shelf and no true minimum.", "top_above_the_reactants_eV": {"rev-vdW-DF2": 0.63, "r²SCAN+rVV10": 0.67, "optB88-vdW": 0.59, "RPBE": 0.74, "range": "0.15 eV, 23% of their mean size (0.08 eV without RPBE)"}, "reaction_energy_eV": {"rev-vdW-DF2": -0.96, "r²SCAN+rVV10": -1.0, "optB88-vdW": -1.01, "RPBE": -0.76, "range": "0.25 eV, 27% of their mean size (0.05 eV without RPBE)", "signs": "agree"}, "rates": {"about": "By transition-state theory, at kT/h over the highest in free energy of the top and the two sides, with no tunnelling, diffusion or count of equivalent paths. Where two fragments meet, a constant is per site, and is to be multiplied by both coverages. The adsorbate's atoms vibrate harmonically on a rigid slab, with imaginary modes and those under 50 cm⁻¹ raised to that, which understates the entropy of what is loosely bound.", "°C": [200, 300, 400], "forward": {"rev-vdW-DF2_zero_point_change_to_the_top_eV": -0.08, "rev-vdW-DF2_prefactor_over_the_top_at_300_°C_per_s": "8.0e+12", "log10_rate_constant_per_s": {"rev-vdW-DF2": [7.0, 8.1, 8.9], "r²SCAN+rVV10": [6.6, 7.8, 8.6], "optB88-vdW": [7.4, 8.5, 9.2], "RPBE": [5.9, 7.2, 8.1], "range": [1.5, 1.3, 1.1], "range_without_RPBE": [0.8, 0.7, 0.6]}}, "backward": {"rev-vdW-DF2_zero_point_change_to_the_top_eV": -0.02, "rev-vdW-DF2_prefactor_over_the_top_at_300_°C_per_s": "8.6e+12", "log10_rate_constant_per_s": {"rev-vdW-DF2": [-3.8, -0.8, 1.2], "r²SCAN+rVV10": [-4.6, -1.5, 0.7], "optB88-vdW": [-3.9, -1.0, 1.1], "RPBE": [-2.8, 0.0, 1.9], "range": [1.8, 1.5, 1.2], "range_without_RPBE": [0.8, 0.7, 0.5]}}}, "in_rev-vdW-DF2": {"apart": {"COOH*": "O to 2 Ta; C to 3 Ta", "CO*": "C to 3 Ta; O to 2 Ta", "OH*": "O to 2 Ta"}, "along_the_path": {"before": {"eV_against_the_top_on_the_structures_mesh": -0.52, "parting_C2–O3_Å": 1.43, "bonded": "O to 2 Ta; C to 3 Ta; O to 1 Ta"}, "top": {"eV_against_the_top_on_the_structures_mesh": 0.0, "parting_C2–O3_Å": 2.0, "bonded": "O to 2 Ta; C to 3 Ta; O to 1 Ta"}, "after": {"eV_against_the_top_on_the_structures_mesh": -1.52, "parting_C2–O3_Å": 4.32, "bonded": "O to 2 Ta (×2); C to 3 Ta"}}, "at_the_top": {"bonds_to_the_slab_Å": {"O1–Ta(s)": [2.22, 2.3], "C2–Ta(s)": [2.15, 2.42, 2.69], "O3–Ta(s)": [2.08]}, "own_bonds_Å": {"O1–C2": 1.31, "O3–H4": 0.98}, "bader_charge_e": -1.47, "bader_charges_e": {"O1": -1.18, "C2": 0.18, "O3": -1.03, "H4": 0.56}, "work_function_eV": {"clean": 4.28, "with_it": 4.35}, "d_band_centre_of_the_bonded_atoms_when_clean_eV": 0.9, "largest_move_of_a_slab_atom_Å": 0.14, "wavenumbers_cm-1": "309i 210 226 281 330 415 451 525 682 730 1182 3631", "structure_Å": "O1 0.00 0.00 0.69; C2 -0.99 -0.81 0.42; O3 -0.96 -2.54 1.44; H4 -0.14 -2.44 1.96; Ta(s) 0.77 -0.80 -1.23; Ta(s) -0.54 1.86 -0.54; Ta(s) -2.73 -0.79 -0.85; Ta(s) -0.52 -3.31 -0.45"}}, "run_times": ["a search for a fragment's poses with the learned potential PET-MAD (100 atoms): 656 s on 16 vCPUs (AMD EPYC).", "a search for a step's saddles with the learned potential PET-MAD (100 atoms): 1,003 s on 16 vCPUs (Intel Xeon).", "rev-vdW-DF2 search for a saddle and its ends in our DFT code, with the learned potential PET-MAD choosing the steps (100 atoms): 1,051 s on 16 vCPUs (AMD EPYC).", "rev-vdW-DF2 relaxation of a slab in our DFT code (96 atoms): 72 s on 16 vCPUs (AMD EPYC).", "rev-vdW-DF2 single point on a slab in our DFT code, with a search for lower electronic states, 3 runs (96 to 100 atoms): 51 to 2,660 s each on 16 vCPUs (Intel Xeon).", "r²SCAN+rVV10 single point on a slab in our DFT code, with a search for lower electronic states, 2 runs (96 to 100 atoms): 486 to 514 s each on 16 vCPUs (AMD EPYC, Intel Xeon).", "optB88-vdW single point on a slab in our DFT code, with a search for lower electronic states, 2 runs (96 to 100 atoms): 78 to 155 s each on 16 vCPUs (AMD EPYC).", "RPBE single point on a slab in our DFT code, with a search for lower electronic states, 2 runs (96 to 100 atoms): 91 to 153 s each on 16 vCPUs (AMD EPYC, Intel Xeon).", "searches for saddles and their ends with a learned potential, and not DFT (100 atoms): 30 s on one shared H100.", "rev-vdW-DF2 force constants of an adsorbate by finite differences in our DFT code (100 atoms): 734 s on 16 vCPUs (Intel Xeon)."]}